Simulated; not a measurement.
{"step": "NiCp(NO)* → Ni(NO)* + (Cp)*", "abbreviations": {"Cp": "cyclopentadienyl, C5H5"}, "face": "δ-Ni₂Si(100)", "about": "Part of a network of reactions for the thermal atomic layer deposition of Ni2Si on itself. The slab was cut from the crystal at rev-vdW-DF2's lattice (a = 5.016, b = 3.715, c = 7.040 Å), and is 6.9 Å thick, with its lowest 44% of atoms held and Ni outermost. In rev-vdW-DF2 it had the lowest surface energy, by only 1 to 3%, of 57 endings of 9 low-index faces that aren't polar, each in its smallest cell, at chemical potentials midway between those of the film's equilibria with its two neighbouring solids. In rev-vdW-DF2's tests of this slab with Cl, CO and an adatom, a finer k-mesh than the energies' moved an energy of adsorption by up to 0.007 eV (0.5%), a wider cell (where the site was the same) by 0.009 eV (0.7%), and more held layers by 0.07 eV (5.0%), where the percentages are of those energies' mean size. The film is taken to be this form of the crystal, though it may grow in another, or be amorphous.", "method": "Plane-wave PAW DFT in our DFT code. rev-vdW-DF2 made the structures and vibrations, from starts that learned potentials proposed, and r²SCAN+rVV10, optB88-vdW and RPBE are single points on those structures. optB88-vdW is close kin to rev-vdW-DF2, so their agreement shows little, and RPBE has no dispersion, so it binds large fragments too weakly. A star marks what is adsorbed. Each fragment is alone in its cell on a clean face, where a film that grows is crowded and rough. Energies are electronic, with no zero-point energy unless they say so. The slab is Ni48Si24, with its lowest 32 atoms held, in a cell of 1.05 nm² by 22.5 Å, with a dipole correction. Its k-mesh is 2×2 shifted for structures and 3×3 for energies, which are extrapolated from a Gaussian smearing of 0.2 eV. Each energy had a search for lower electronic states. rev-vdW-DF2's also tested for a magnet, and the other methods have spin only where it found one. Wavenumbers are with the slab held still, so by the reduced mass the stretch of a bond to one of its atoms is too low, by up to about half where that atom is much the lighter. Reactants and products are each at their lowest found, and apart, from runs that aren't among those timed here. For a metal complex that any cycle doses, a whole silane, H2, O2, O3 and N2O, that is only among the forms in which it lands from the gas. Free molecules and solids were relaxed in rev-vdW-DF2 too, in cells and meshes of their own, and each method has one cutoff for them and the slab. Atoms count as bonded within 1.22 times the sum of their covalent radii plus 0.1 Å, and hollows of different stacking aren't told apart.", "search": "The learned potential PET-MAD began 32 scans, and refined the lowest. Another learned potential climbed from 32 copies of the lowest tops. DFT tried 3 of the lowest paths, and a lower one may exist. Moves between sites and conformers are taken to be faster than the step. One calculator jumped between all these structures, which is the likely cause of any warning on its trajectory's energy.", "known_errors": ["Against 15 barriers of small molecules on Ru, Rh, Ir and NiAl, derived from measurements (three are those of functionals that match molecular beams, one of them RPBE), the mean absolute error was 0.41 eV (46% of the mean size) in rev-vdW-DF2, 0.50 (55%) in r²SCAN+rVV10, 0.35 (39%) in optB88-vdW and 0.16 (18%) in RPBE. On average rev-vdW-DF2 put the 7 from the gas 0.56 eV (77%) too low, the 5 splittings on the surface 0.29 eV (31%) too low and the 3 recombinations 0.28 eV (22%) too high. In rev-vdW-DF2, 29 differences between them of over 0.2 eV (0.87 on average) were 58% off, and 86% had the right sign. So rev-vdW-DF2 missed our pass mark (0.2 eV and 25%, with differences under 50% off and 85% right in sign). RPBE met it. Trends between faces are barely tested. No measured case had a halogen, a precursor or a large ligand, or was on Mo or a silicide.", "In all 26 whole reactions that were checked against tabulated enthalpies (of metal halides, carbonyls and RuO₄), all four methods put the way from the gaseous precursor to the film too far uphill, by a mean 1.6 to 1.9 eV a molecule (47% to 57% of the mean size). Their spread doesn't show this error, and how it's shared among the steps is unknown.", "A random 162 steps were searched again on PET-MAD alone, about three times as hard and from another seed. In rev-vdW-DF2 its top was over 0.1 eV lower (about 14% of a typical barrier) in 24, and that much higher in 11. Only 10 of the lower ones were converged saddles that lead to the products, and those were at most 0.5 eV lower.", "As a test of the program alone, VASP made r²SCAN+rVV10 single points on the same structures for 1099 steps of smaller fragments without spin. Its barriers differed from our DFT code's by a mean 0.004 eV (0.6% of their mean size), and by at most 0.03."], "outcome": "The top is a saddle that was converged on DFT's forces, with a negative curvature along its mode. DFT relaxations from its two sides gave the structures before and after it. Those could stop at 0.05 eV/Å, so either may be a shelf and no true minimum.", "top_above_the_reactants_eV": {"rev-vdW-DF2": 1.08, "r²SCAN+rVV10": 1.2, "optB88-vdW": 1.05, "RPBE": 1.0, "range": "0.20 eV, 18% of their mean size (0.15 eV without RPBE)"}, "top_above_the_free_molecule_eV": {"rev-vdW-DF2": -1.85, "r²SCAN+rVV10": -2.07, "optB88-vdW": -1.82, "RPBE": -0.34, "range": "1.73 eV, 114% of their mean size (0.25 eV without RPBE)", "signs": "agree"}, "reaction_energy_eV": {"rev-vdW-DF2": 0.25, "r²SCAN+rVV10": 0.34, "optB88-vdW": 0.26, "RPBE": 0.07, "range": "0.27 eV, 117% of their mean size (0.09 eV without RPBE)", "signs": "agree"}, "rates": {"about": "By transition-state theory, at kT/h over the highest in free energy of the top and the two sides, with no tunnelling, diffusion or count of equivalent paths. Where two fragments meet, a constant is per site, and is to be multiplied by both coverages. The adsorbate's atoms vibrate harmonically on a rigid slab, with imaginary modes and those under 50 cm⁻¹ raised to that, which understates the entropy of what is loosely bound.", "°C": [200, 300, 400], "forward": {"rev-vdW-DF2_zero_point_change_to_the_top_eV": -0.01, "rev-vdW-DF2_prefactor_over_the_top_at_300_°C_per_s": "1.3e+13", "log10_rate_constant_per_s": {"rev-vdW-DF2": [1.6, 3.7, 5.1], "r²SCAN+rVV10": [0.5, 2.7, 4.3], "optB88-vdW": [2.0, 3.9, 5.3], "RPBE": [2.5, 4.4, 5.7], "range": [2.0, 1.7, 1.4], "range_without_RPBE": [1.5, 1.2, 1.0]}}, "backward": {"rev-vdW-DF2_zero_point_change_to_the_top_eV": 0.04, "rev-vdW-DF2_prefactor_over_the_top_at_300_°C_per_s": "5.1e+11", "log10_rate_constant_per_s": {"rev-vdW-DF2": [2.4, 4.0, 5.1], "r²SCAN+rVV10": [2.3, 3.9, 5.0], "optB88-vdW": [2.8, 4.4, 5.4], "RPBE": [1.5, 3.2, 4.5], "range": [1.3, 1.2, 0.9], "range_without_RPBE": [0.5, 0.5, 0.4]}}, "from_the_gas": {"about": "Of an ideal gas that is trapped at every collision, and then either leaves or takes this step, on 15 sites a nm².", "collisions_per_site_and_s_at_10_Pa": [6500.0, 5900.0, 5500.0], "log10_chance_per_collision": {"rev-vdW-DF2": [0.0, 0.0, 0.0], "r²SCAN+rVV10": [0.0, 0.0, 0.0], "optB88-vdW": [0.0, 0.0, 0.0], "RPBE": [-1.1, -1.6, -2.0], "range": [1.1, 1.6, 2.0], "range_without_RPBE": [0.0, 0.0, 0.0]}}}, "in_rev-vdW-DF2": {"apart": {"NiCp(NO)*": "Ni to 3 Ni and 2 Si; C to 1 Ni (×4); N to 1 Ni", "Ni(NO)*": "Ni to 4 Ni and 3 Si", "(Cp)*": "C to 1 Ni (×5)"}, "along_the_path": {"before": {"eV_against_the_top_on_the_structures_mesh": -1.1, "parting_Ni1–C8_Å": 2.03, "bonded": "Ni to 3 Ni and 2 Si; C to 1 Ni (×4); N to 1 Ni"}, "top": {"eV_against_the_top_on_the_structures_mesh": 0.0, "parting_Ni1–C8_Å": 4.03, "bonded": "Ni to 2 Ni and 1 Si; C to 1 Ni (×4); N to 1 Ni"}, "after": {"eV_against_the_top_on_the_structures_mesh": -0.18, "parting_Ni1–C8_Å": 4.9, "bonded": "Ni to 4 Ni and 1 Si; C to 1 Ni (×4); N to 1 Ni"}}, "at_the_top": {"bonds_to_the_slab_Å": {"Ni1–Si(s)": [2.24], "Ni1–Ni(s)": [2.36, 2.37], "C2–Ni(s)": [2.14], "C6–Ni(s)": [2.13], "C8–Ni(s)": [2.1], "C10–Ni(s)": [2.1], "N12–Ni(s)": [1.84]}, "own_bonds_Å": {"C2–C4": 1.43, "C4–C6": 1.43, "C6–C8": 1.43, "C2–C10": 1.43, "C8–C10": 1.48, "Ni1–N12": 1.77, "N12–O13": 1.2}, "bader_charge_e": -0.56, "bader_charges_e": {"Ni1": 0.15, "C2": -0.12, "C4": -0.04, "C6": -0.12, "C8": -0.12, "C10": -0.12, "N12": -0.08, "O13": -0.4}, "work_function_eV": {"clean": 4.95, "with_it": 4.6}, "d_band_centre_of_the_bonded_atoms_when_clean_eV": -1.48, "largest_move_of_a_slab_atom_Å": 0.55, "wavenumbers_cm-1": "5i 54 74 85 124 140 182 200 210 278 290 321 387 504 562 582 723 729 770 776 802 841 843 943 980 1029 1036 1053 1234 1276 1312 1367 1388 1571 3083 3092 3097 3108 3123", "structure_Å": "Ni1 0.00 0.00 0.88; C2 2.64 4.73 2.03; H3 2.16 5.66 2.34; C4 4.05 4.51 2.09; H5 4.81 5.28 2.23; C6 4.31 3.11 2.03; H7 5.25 2.65 2.34; C8 3.06 2.43 1.86; H9 2.86 1.41 2.21; C10 2.00 3.46 1.86; H11 0.99 3.23 2.23; N12 -1.00 1.27 1.59; O13 -1.20 1.86 2.62; Si(s) -1.02 -0.84 -0.93; Ni(s) -1.50 1.52 -0.16; Ni(s) 1.28 -1.21 -0.69; Ni(s) 1.76 4.56 0.09; Ni(s) 4.18 2.24 0.09"}}, "notes_on_the_results": {"doubts": ["NiCp(NO)* has a ring that lies on the slab, and holds its Ni by only one carbon, so it's well on the way to splitting."]}, "run_times": ["a search for a fragment's poses with the learned potential PET-MAD (85 atoms): 647 s on 16 vCPUs (AMD EPYC).", "a search for a step's saddles with the learned potential PET-MAD (85 atoms): 869 s on 16 vCPUs (AMD EPYC).", "rev-vdW-DF2 search for a saddle and its ends in our DFT code, with the learned potential PET-MAD choosing the steps, 2 runs (85 atoms): 490 to 2,019 s each on 16 vCPUs (AMD EPYC).", "rev-vdW-DF2 relaxation of a slab in our DFT code (72 atoms): 23 s on 16 vCPUs (AMD EPYC).", "rev-vdW-DF2 single point on a slab in our DFT code, with a search for lower electronic states, 3 runs (72 to 85 atoms): 21 to 273 s each on 16 vCPUs (AMD EPYC).", "r²SCAN+rVV10 single point on a slab in our DFT code, with a search for lower electronic states, 2 runs (72 to 85 atoms): 89 to 151 s each on 16 vCPUs (AMD EPYC).", "optB88-vdW single point on a slab in our DFT code, with a search for lower electronic states, 2 runs (72 to 85 atoms): 32 to 72 s each on 16 vCPUs (AMD EPYC).", "RPBE single point on a slab in our DFT code, with a search for lower electronic states, 2 runs (72 to 85 atoms): 26 to 42 s each on 16 vCPUs (AMD EPYC, Intel Xeon).", "searches for saddles and their ends with a learned potential, and not DFT (85 atoms): 35 s on one shared H100.", "rev-vdW-DF2 force constants of an adsorbate by finite differences in our DFT code, 3 runs (85 atoms): 296 to 903 s each on 16 vCPUs (AMD EPYC, Intel Xeon)."]}